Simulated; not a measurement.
{"formula": "Zr6RuIn2", "space_group": "P-62m", "property": "orbital make-up of the electronic states", "method": {"name": "r²SCAN, with Löwdin's projections of the states", "program": "our DFT code", "known_error": "In our tests on 61 crystals, our DFT code and VASP agreed within 0.05 eV on a centre and 1 point on a share nine times in ten, but another choice of orbitals often changes a share by 10 to 60% of itself, and typically moves a centre by 0.1 eV, or by 0.3 for an early metal's d and 0.7 for a metal's p."}, "notes": ["Our DFT code projects the states on free atoms' orbitals, made orthogonal by Löwdin's method, and our own script averages over energy, so counts and shares are approximate.", "A shell's centre is the mean energy of the middle 80% of its filled states, over all its element's atoms, and its marks are the means around their 10% and 90% points. Its count includes its share of the bonds, so a formally empty shell has one too.", "Energies are from the Fermi level, and states are counted down to −12 eV, or −17 for Zr 4d, In 5s and In 5p. A shell may have gaps between its marks, so its centre is a mean and needn't be a level. Weight in a distant band can pull a mark far out, and the centre too.", "Densities of states are of both spins, and are converged to about 5%, except beside narrow peaks and in dips. Those at the Fermi level are averaged over about 0.1 eV, so beside a steep edge they take in its tail.", "The rest of the states lies in shells that aren't named, such as most elements' outer s, or in no orbital, as between the atoms. Most metals' empty p shells aren't projected on, so their neighbours' counts and shares take in part of that weight.", "These states are calculated without spin–orbit coupling, which would split In 5p."], "caution": "The crystal's structure or ground state is in some doubt; see the notes after the results.", "structure": {"cell": {"a": 8.195, "c": 3.398}, "sites": [["Zr", "3f", 0.391, 0, 0], ["Zr", "3g", 0.7495, 0, 0.5], ["Ru", "1a", 0, 0, 0], ["In", "2d", "1/3", "2/3", 0.5]], "relaxed_in": "r²SCAN", "starting_structure": "a calculated one from the Alexandria database"}, "values": {"filled_shells": {"Zr 4d": {"electrons_per_atom": 3.0, "centre_eV": -1.51, "lower_mark_eV": -3.7, "upper_mark_eV": -0.3}, "Ru 4d": {"electrons_per_atom": 7.3, "centre_eV": -2.74, "lower_mark_eV": -3.5, "upper_mark_eV": -1.4}, "In 5s": {"electrons_per_atom": 1.2, "centre_eV": -5.86, "lower_mark_eV": -7.3, "upper_mark_eV": -2.7}, "In 5p": {"electrons_per_atom": 2.5, "centre_eV": -2.08, "lower_mark_eV": -4.6, "upper_mark_eV": -0.5}}, "states_at_the_fermi_level_per_eV_per_atom": 1.1, "mean_states_per_eV_per_atom_in_ranges_from_the_fermi_level": {"−1.5 to 0 eV": 1.08, "−0.3 to 0 eV": 0.95, "0 to 0.3 eV": 1.1, "0 to 1.5 eV": 0.79}, "shares_at_the_fermi_level_percent": {"Zr 4d": 74, "In 5p": 7, "Ru 4d": 5, "the rest": 14}, "states_at_the_fermi_level_per_eV_per_atom_of_its_element": {"Zr 4d": 1.22, "Ru 4d": 0.46, "In 5s": 0.023, "In 5p": 0.34}}, "ground_state": {"method": "r²SCAN", "program": "our DFT code", "energy_above_hull_meV_per_atom": 47, "magnetic_order": "ferromagnetic", "kind_of_order_is_decided_in_this_method": false}, "notes_on_the_results": {"notes": ["Within 1.5 eV of the Fermi level the density of states, per eV and atom and averaged over about 0.1 eV, is highest (1.44) at −0.40 eV. It stays above half of that from −1.43 to +0.33 eV. Within 1.5 eV of the Fermi level it is lowest (0.63) at +0.45 eV.", "The remaining notes are on the crystal's structure and ground state.", "The magnetic order is undecided, since the lowest states are too close to rank with confidence. DFT often gives a metal weak moments that the real one lacks, so this one's may not be real."]}, "run_times": {"this_property": ["Our DFT code, r²SCAN single point with density of states (9 atoms, 275 k-points, 1,900-point k-mesh for the density of states, spin-polarised): 69 s on 16 vCPUs (AMD EPYC)."]}}